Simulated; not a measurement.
{"series": "Responses to fields and strains: HfO2 with n Ca on cation sites and n anion vacancies, in a cell of 32 formula units, as a (001) film at -2% strain", "what_changes": "the number n", "about": "These values are gathered from the members' own records, and the series may have further members that aren't given here. A pair of members is compared in the methods that have both. The methods disagree on it if two put it in opposite orders, each by more than any stated margin, and it's otherwise too close to tell if one is within that margin. Signs are counted likewise. A percentage is null where the mean size is within the margin. Agreement between methods doesn't show that they're right.", "quantities": [{"quantity": "the polar phase's static permittivity normal to the film", "methods_and_checks": ["DFT, for one domain at 0 K, from structures that the learned potential PET-MAD proposed. Each functional has its own relaxations. Against measurements, the static permittivity of stress-free cells in r²SCAN+rVV10 had errors of −31 to +145% (8 values) in HfO2 and its alloys and −11 to +27% (6 values) in ZrO2 and its alloys."], "members": [{"member": "n = 0 (Hf32O64)", "r²SCAN+rVV10": 20.4, "r²SCAN": 20.9, "PBEsol": 21.3, "LDA": 20.2}, {"member": "n = 1 (Hf31CaO63)", "r²SCAN+rVV10": 21.0, "r²SCAN": 21.4, "PBEsol": 21.9, "LDA": 21.0}, {"member": "n = 2 (Hf30Ca2O62)", "r²SCAN+rVV10": 21.5, "r²SCAN": 21.8, "PBEsol": 22.4, "LDA": 21.7}], "agreement": {"margin": 0.2, "all methods": {"on_each_member's_sign": {"agree": 3, "disagree": 0}, "on_each_pair's_order": {"agree": 3, "disagree": 0}}, "r²SCAN against r²SCAN+rVV10": {"on_each_member's_sign": {"agree": 3, "disagree": 0}, "on_each_pair's_order": {"agree": 3, "disagree": 0}, "mean_difference": 0.4, "mean_absolute_difference_as_percent_of_the_mean_size": 1.9, "mean_absolute_difference_in_changes_between_members_as_percent_of_their_mean_size": 18.2}, "PBEsol against r²SCAN+rVV10": {"on_each_member's_sign": {"agree": 3, "disagree": 0}, "on_each_pair's_order": {"agree": 3, "disagree": 0}, "mean_difference": 0.9, "mean_absolute_difference_as_percent_of_the_mean_size": 4.3, "mean_absolute_difference_in_changes_between_members_as_percent_of_their_mean_size": 0.0}, "LDA against r²SCAN+rVV10": {"on_each_member's_sign": {"agree": 3, "disagree": 0}, "on_each_pair's_order": {"agree": 3, "disagree": 0}, "mean_difference": 0.0, "mean_absolute_difference_as_percent_of_the_mean_size": 0.6, "mean_absolute_difference_in_changes_between_members_as_percent_of_their_mean_size": 36.4}}}, {"quantity": "the polar phase's e33, in C/m²", "methods_and_checks": ["DFT, for one domain at 0 K, from structures that the learned potential PET-MAD proposed. Each functional has its own relaxations. Signs are for an axis along the polarisation, as counted from the fluorite structure. This quantity wasn't checked against measurements in HfO2 or ZrO2."], "members": [{"member": "n = 0 (Hf32O64)", "r²SCAN+rVV10": -0.82, "r²SCAN": -0.65, "PBEsol": -0.75, "LDA": -0.92}, {"member": "n = 1 (Hf31CaO63)", "r²SCAN+rVV10": -0.76, "r²SCAN": -0.58, "PBEsol": -0.68, "LDA": -0.86}, {"member": "n = 2 (Hf30Ca2O62)", "r²SCAN": -0.52, "PBEsol": -0.61, "LDA": -0.79}]}, {"quantity": "the polar phase's d33 with its plane clamped, in pm/V", "methods_and_checks": ["DFT, for one domain at 0 K, from structures that the learned potential PET-MAD proposed. Each functional has its own relaxations. Signs are for an axis along the polarisation, as counted from the fluorite structure. This quantity wasn't checked against measurements in HfO2 or ZrO2."], "members": [{"member": "n = 0 (Hf32O64)", "r²SCAN+rVV10": -1.87, "r²SCAN": -1.47, "PBEsol": -1.77, "LDA": -2.09}, {"member": "n = 1 (Hf31CaO63)", "r²SCAN+rVV10": -1.78, "r²SCAN": -1.35, "PBEsol": -1.64, "LDA": -2.0}, {"member": "n = 2 (Hf30Ca2O62)", "r²SCAN": -1.24, "PBEsol": -1.52, "LDA": -1.88}]}, {"quantity": "the monoclinic phase's static permittivity normal to the film, with its long axis (when stress-free) along the film's normal and its twofold axis in the film's plane", "methods_and_checks": ["DFT, for one domain at 0 K, from structures that the learned potential PET-MAD proposed. Each functional has its own relaxations. Against measurements, the static permittivity of stress-free cells in r²SCAN+rVV10 had errors of −31 to +145% (8 values) in HfO2 and its alloys and −11 to +27% (6 values) in ZrO2 and its alloys."], "members": [{"member": "n = 0 (Hf32O64)", "r²SCAN+rVV10": 14.3, "r²SCAN": 14.5, "PBEsol": 14.9, "LDA": 14.2}, {"member": "n = 1 (Hf31CaO63)", "r²SCAN+rVV10": 14.3, "r²SCAN": 14.6, "PBEsol": 14.9, "LDA": 14.2}, {"member": "n = 2 (Hf30Ca2O62)", "r²SCAN+rVV10": 14.4, "r²SCAN": 14.7, "PBEsol": 15.0, "LDA": 14.3}], "agreement": {"margin": 0.2, "all methods": {"on_each_member's_sign": {"agree": 3, "disagree": 0}, "on_each_pair's_order": {"agree": 0, "disagree": 0, "too_close_to_tell": 3}}, "r²SCAN against r²SCAN+rVV10": {"on_each_member's_sign": {"agree": 3, "disagree": 0}, "on_each_pair's_order": {"agree": 0, "disagree": 0, "too_close_to_tell": 3}, "mean_difference": 0.267, "mean_absolute_difference_as_percent_of_the_mean_size": 1.9, "mean_absolute_difference_in_changes_between_members_as_percent_of_their_mean_size": null}, "PBEsol against r²SCAN+rVV10": {"on_each_member's_sign": {"agree": 3, "disagree": 0}, "on_each_pair's_order": {"agree": 0, "disagree": 0, "too_close_to_tell": 3}, "mean_difference": 0.6, "mean_absolute_difference_as_percent_of_the_mean_size": 4.2, "mean_absolute_difference_in_changes_between_members_as_percent_of_their_mean_size": null}, "LDA against r²SCAN+rVV10": {"on_each_member's_sign": {"agree": 3, "disagree": 0}, "on_each_pair's_order": {"agree": 0, "disagree": 0, "too_close_to_tell": 3}, "mean_difference": -0.1, "mean_absolute_difference_in_changes_between_members_as_percent_of_their_mean_size": null}}}, {"quantity": "the tetragonal phase's static permittivity normal to the film, with its fourfold axis in the film's plane", "methods_and_checks": ["DFT, for one domain at 0 K, from structures that the learned potential PET-MAD proposed. Each functional has its own relaxations. Against measurements, the static permittivity of stress-free cells in r²SCAN+rVV10 had errors of −31 to +145% (8 values) in HfO2 and its alloys and −11 to +27% (6 values) in ZrO2 and its alloys."], "members": [{"member": "n = 1 (Hf31CaO63)", "r²SCAN+rVV10": 68.4, "r²SCAN": 88.8, "PBEsol": 74.7, "LDA": 56.0}, {"member": "n = 2 (Hf30Ca2O62)", "note": "In every method the tetragonal cell has distorted with the cell's own period, and only 36 to 44% of the Hf and Zr that could have eight bonds keep them. That can halve its permittivity.", "r²SCAN+rVV10": 24.8, "r²SCAN": 25.5, "PBEsol": 27.9, "LDA": 27.1}], "agreement": {"margin": 0.6, "all methods": {"on_each_member's_sign": {"agree": 2, "disagree": 0}, "on_each_pair's_order": {"agree": 1, "disagree": 0}}, "r²SCAN against r²SCAN+rVV10": {"on_each_member's_sign": {"agree": 2, "disagree": 0}, "on_each_pair's_order": {"agree": 1, "disagree": 0}, "mean_difference": 10.5, "mean_absolute_difference_as_percent_of_the_mean_size": 22.6, "mean_absolute_difference_in_changes_between_members_as_percent_of_their_mean_size": 45.2}, "PBEsol against r²SCAN+rVV10": {"on_each_member's_sign": {"agree": 2, "disagree": 0}, "on_each_pair's_order": {"agree": 1, "disagree": 0}, "mean_difference": 4.7, "mean_absolute_difference_as_percent_of_the_mean_size": 10.1, "mean_absolute_difference_in_changes_between_members_as_percent_of_their_mean_size": 7.3}, "LDA against r²SCAN+rVV10": {"on_each_member's_sign": {"agree": 2, "disagree": 0}, "on_each_pair's_order": {"agree": 1, "disagree": 0}, "mean_difference": -5.05, "mean_absolute_difference_as_percent_of_the_mean_size": 15.8, "mean_absolute_difference_in_changes_between_members_as_percent_of_their_mean_size": 33.7}}}]}